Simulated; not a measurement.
{"film": "amorphous In–Zn oxide (In:Zn = 2:1)", "defect": "one added H", "method": "Plane-wave PAW DFT in VASP 6.6.1, with the potentials In_d, Ga_d_GW, Zn, O and H, at 450 eV, in a periodic amorphous cell of about 72 metal atoms, made self-consistent at the one k-point (¼, ¼, ¼). Each run begins with a rough one in PBEsol, which in a charged cell gives a BRMIX warning, as it starts from neutral atoms. Every run is a single point at a structure that r²SCAN relaxed in our DFT code, in a cell that a learned potential had quenched. A defect's structure is a minimum from a search about one site. It needn't be the lowest there, nor its charge the stable one. The cell has one defect for about 100 O, and a uniform background cancels any charge. Its O are matched to the perfect film's by the least movement, which also names any vacant site, and a distance from the defect is from the nearest of that site and its H. The O K edge is the absorption of X-rays by one O's 1s electron, in the dipole approximation, as the mean of three polarisations. The cell is made self-consistent, without spin, with a whole 1s electron or half of one taken from that O and from the cell, in the meta-GGA r²SCAN or LAK. With that density held, the empty levels are found at four special k-points. A line's energy is its level, plus the cost in total energy of the whole hole in the same functional, plus one constant for each method, which puts crystalline ZnO's highest peak at 537.6 eV, the median of seven published spectra, which span 1.1 eV. Lines are Gaussians, 1 eV wide at half height, and there are no vibrations or excitations of a second electron. Everything is for 528 to 548 eV. The edge is where the cross-section first reaches 0.25 Mb, the mean energy is weighted by it, and a peak is a maximum that stands out by 3% of the highest. An initial-state shift is the depth of r²SCAN's 1s level with no hole, less the mean in the perfect cell. For that, the levels of the half of the atoms that lie furthest from the defect are aligned with the perfect cell's. The O is the hydroxyl's, or at a vacancy the one within 4 Å whose level the vacancy changes most, up or down. It's compared with the O at the same site of the perfect film. A film's spectrum would be the mean over all its O. The initial-state shifts aren't corrected for the charged defect's periodic images or background. In, Ga and Zn count as bonded to O within 2.65, 2.35 and 2.5 Å, and to H within 2.45, 2.2 and 2.25, and H to O within 1.3.", "film's_making": "The film is modelled by 8 cubic, periodic and stoichiometric cells of 168 atoms, with no surface and no hydrogen of their own. A learned potential cooled each from a melt, at 30 K/ps from 1,900 to 700 K, at no pressure. Most compositions were cooled more slowly, but those like this one then tend to crystallise. r²SCAN relaxed the cells to zero pressure, though a cube keeps a shear stress of about 1 GPa, and aged them: it put a vacancy (neutral, and +2) or a proton at each O, or a hydride beside each metal atom, relaxed, undid that and relaxed again, and kept any form that was over 0.04 eV lower with no O–O or metal–metal bond. A wider search can still find lower ones. A sputtered or ALD film isn't made so, and its structure may differ.", "known_errors": "At three sites in r²SCAN with a whole hole, a 3×3×3 mesh in place of the four k-points changed the cross-section by 1% on average, and moved the edge and peaks by at most 0.1 eV, though a faint peak can come or go. No larger cell was tried, and no second code has repeated a spectrum.", "lab_check": "Six measured peaks of crystalline β-Ga₂O₃, In₂O₃ and Mg(OH)₂ were compared with our nearest ones. On the scale that we had fixed beforehand, from the highest peaks of ZnO and MgO, r²SCAN's with a whole hole were 1.0 eV off on average, or 30% of the peaks' spacing, which misses our bar of 15%. That matched different peaks of MgO, so after seeing the spectra we set the scale here on ZnO alone. On it the miss is 0.5 eV (15%) with a whole hole in either functional, which is no fresh test. Half a hole does as well on the oxides, but gives no separate first peak in the hydroxide. The heights weren't checked, and we found no measured spectrum of a film like these or of a defect.", "series": "O K edges: added H atoms in amorphous In–Zn oxide (In:Zn = 2:1)", "cell": {"name": "cell 5, site 156", "atoms_with_no_defect": "In48 Zn24 O96", "side_Å": 12.98, "film's_density_g/cm³": 6.48}, "charge": "+1", "hydrogen_is": "a hydroxyl", "atoms_within_4_Å_of_the_defect_or_described_below,_by_their_numbers_in_this_cell,_xyz_in_Å": "H 168: 0.00 0.00 0.00; O 85: 0.55 0.65 -0.48; O 103: -0.82 -1.56 0.39; Zn 50: -0.06 2.43 -0.14; In 30: 0.67 -2.28 -0.98; In 41: 0.09 -1.67 2.29; In 42: 2.75 0.05 -0.78; In 4: -2.87 -0.72 0.11; O 136: 2.37 -1.89 0.33; Zn 66: -1.39 -0.39 -2.91; O 107: -2.73 0.38 -1.78; O 156: -0.64 0.11 3.26; O 117: -2.96 1.28 0.84; O 145: 2.06 -1.36 -2.26; O 159: -0.67 -2.21 -2.72; O 147: 1.95 -0.84 2.93; O 110: -0.88 3.17 1.53; O 91: 3.31 1.31 0.77; In 31: -1.94 1.62 2.66; O 72: 2.54 1.38 -2.48; O 75: -1.40 3.39 -1.21; O 76: 1.49 3.54 -0.73", "about_this_form": ["This form is a minimum in r²SCAN, but not in HSE06. Relaxing it in HSE06 in our DFT code led to another structure, with a move of 0.6 Å and a formation energy about 0.1 eV lower. All values here, HSE06's included, are at r²SCAN's structure."], "O": "atom 85", "is": "a hydroxyl's O", "neighbours_(and_how_many_O_each_metal_has)": "Zn at 1.91 Å (4 O), In at 2.30 Å (6 O); H at 0.976 Å", "from_the_defect_Å": 0.98, "in_the_perfect_film": "Zn at 1.91 Å (4 O), Zn at 2.01 Å (4 O), In at 2.30 Å (6 O)", "moved_from_there_Å": 0.56, "initial-state_shift_in_r²SCAN_eV": 0.39, "of_which_the_change_from_the_perfect_film_eV": 0.69, "absorption_in_the_perfect_film": {"cross-section_in_Mb_at_every_0.5_eV_from_528_eV": {"r²SCAN, whole hole": "0.00 0.00 0.00 0.01 0.03 0.08 0.19 0.35 0.54 0.74 0.95 1.10 1.12 0.94 0.69 0.57 0.64 0.72 0.65 0.54 0.50 0.50 0.52 0.53 0.50 0.44 0.41 0.38 0.32 0.31 0.35 0.38 0.37 0.33 0.28 0.27 0.27 0.29 0.32 0.39 0.44", "r²SCAN, half a hole": "0.00 0.00 0.01 0.03 0.08 0.15 0.25 0.37 0.48 0.65 0.89 1.19 1.34 1.10 0.78 0.75 0.89 0.94 0.81 0.70 0.66 0.65 0.67 0.67 0.62 0.57 0.52 0.42 0.37 0.39 0.43 0.45 0.42 0.36 0.32 0.30 0.30 0.31 0.37 0.41 0.45", "LAK, whole hole": "0.00 0.00 0.00 0.01 0.04 0.10 0.21 0.39 0.59 0.78 0.95 1.05 1.06 0.90 0.65 0.54 0.62 0.70 0.62 0.51 0.48 0.48 0.50 0.52 0.49 0.43 0.40 0.38 0.31 0.30 0.34 0.38 0.36 0.32 0.28 0.26 0.27 0.28 0.31 0.38 0.43"}, "peaks_in_eV_(and_Mb)": {"r²SCAN, whole hole": "533.8 (1.13), 536.5 (0.72), 543.6 (0.38)", "r²SCAN, half a hole": "533.9 (1.34), 536.3 (0.95), 543.4 (0.45)", "LAK, whole hole": "533.8 (1.07), 536.5 (0.70), 539.5 (0.52), 543.6 (0.38)"}, "edge_eV": {"r²SCAN, whole hole": 531.22, "r²SCAN, half a hole": 530.99, "LAK, whole hole": 531.12}, "mean_energy_eV": {"r²SCAN, whole hole": 537.92, "r²SCAN, half a hole": 537.98, "LAK, whole hole": 537.86}}, "absorption_with_the_defect": {"cross-section_in_Mb_at_every_0.5_eV_from_528_eV": {"r²SCAN, whole hole": "0.00 0.00 0.00 0.00 0.00 0.00 0.01 0.03 0.07 0.15 0.28 0.41 0.54 0.66 0.80 0.90 0.90 0.96 1.24 1.34 1.03 0.71 0.65 0.76 0.74 0.67 0.62 0.54 0.45 0.43 0.41 0.35 0.32 0.34 0.38 0.40 0.40 0.40 0.42 0.45 0.46", "r²SCAN, half a hole": "0.00 0.00 0.00 0.00 0.00 0.00 0.02 0.04 0.09 0.16 0.24 0.30 0.39 0.55 0.77 0.93 0.87 0.73 0.81 1.02 1.04 0.84 0.74 0.82 0.95 1.08 1.03 0.85 0.72 0.66 0.57 0.47 0.45 0.46 0.46 0.45 0.44 0.45 0.48 0.51 0.54", "LAK, whole hole": "0.00 0.00 0.00 0.00 0.00 0.00 0.01 0.03 0.07 0.15 0.28 0.42 0.55 0.66 0.77 0.89 0.93 0.98 1.22 1.32 1.03 0.71 0.59 0.68 0.72 0.65 0.61 0.55 0.46 0.41 0.40 0.36 0.32 0.33 0.37 0.40 0.41 0.41 0.42 0.44 0.46"}, "peaks_in_eV_(and_Mb)": {"r²SCAN, whole hole": "537.3 (1.36), 539.7 (0.77)", "r²SCAN, half a hole": "535.6 (0.94), 537.8 (1.07), 540.6 (1.09)", "LAK, whole hole": "537.3 (1.34), 539.8 (0.73)"}, "edge_eV": {"r²SCAN, whole hole": 532.9, "r²SCAN, half a hole": 533.07, "LAK, whole hole": 532.9}, "mean_energy_eV": {"r²SCAN, whole hole": 539.3, "r²SCAN, half a hole": 539.91, "LAK, whole hole": 539.29}}, "change_from_the_perfect_film_eV": {"edge": {"r²SCAN, whole hole": 1.68, "r²SCAN, half a hole": 2.08, "LAK, whole hole": 1.78}, "mean energy": {"r²SCAN, whole hole": 1.38, "r²SCAN, half a hole": 1.93, "LAK, whole hole": 1.43}}, "run_times": ["r²SCAN ground state, with core levels and field gradients, in VASP, 2 runs (168 to 169 atoms): 758 to 785 s each on 16 vCPUs (AMD EPYC, Intel Xeon).", "r²SCAN single point with a core hole, and its absorption at that density, in VASP, 2 runs (168 to 169 atoms): 2,311 to 2,976 s each on 16 vCPUs (AMD EPYC, Intel Xeon).", "r²SCAN single point with half a core hole, and its absorption at that density, in VASP, 2 runs (168 to 169 atoms): 1,946 to 2,035 s each on 16 vCPUs (AMD EPYC, Intel Xeon).", "LAK single point with a core hole, and its absorption at that density, in VASP, 2 runs (168 to 169 atoms): 1,499 to 2,210 s each on 16 vCPUs (AMD EPYC, Intel Xeon).", "LAK ground state, with core levels and field gradients, in VASP, 2 runs (168 to 169 atoms): 674 to 895 s each on 16 vCPUs (AMD EPYC)."]}